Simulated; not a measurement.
{"material": "amorphous SiO₂/largely crystalline HfO₂ with an oxide layer of 75% Pr and 25% Sr", "family": "dipole layers between amorphous silica and largely crystalline hafnia", "design": {"dopant": "Sr", "codopant": "Pr", "share": 75}, "added_cations_1e14_per_cm2": {"Pr": 5.44, "Sr": 1.81}, "method": "Learned potentials made this structure. NEP89 quenched the two films, and PET-MAD relaxed them, and then, with every mass set to 25 u, melted the middle of the stack at 5000 K, held it at 3200 K for 4.5 ps, cooled it to 1400 K in 9 ps and then to 100 K, and relaxed it. r²SCAN in our DFT code at 500 eV (PAW, Γ point, dipole correction) then relaxed it for up to 12 steps, towards 0.12 eV/Å. Atoms tagged 0 stayed where the potentials put them, and those tagged 2 moved as one body. The undoped stacks' and crystalline oxides' values were calculated beforehand in our DFT code, with the same PAW files. A threshold shift is the vacuum step of a blank, which is the same stack with a layer of HfO₂, less this stack's. The learned potential is poor for open 4f shells, so it melted La in place of Pr, and only the DFT relaxation tells the two apart. There Pr is trivalent, with its 4f electrons held in the core, so their levels are left out of the gap.", "check_against_measurements": "This method missed its check: for six elements, differences between mean shifts were 0.32 V off, where 0.25 was allowed and predicting no change gives 0.44. That supports a large change's direction, and not its size. The other quantities are unchecked. No measured shift was compared for Pr. Measured with Sr alone, in other stacks: the most negative of five caps of unknown dose (Kirsch et al., Applied Physics Letters, 2008), whose shifts were 0.25 to 0.6 V in size (Sivasubramani et al., VLSI Symposium 2007).", "limits": "There is no silicon channel, gate metal or fixed charge, and the layer was put at the interface by hand. The potentials have no explicit long-range electrostatics. PET-MAD's energies favour large dipoles more than r²SCAN's do, so it probably exaggerates differences between layers. The slab's free faces can set its gap. The melt's height is fixed by an assumed volume for each oxide, which the added thickness mostly repeats.", "note": "This is one small glass. Its step scatters from glass to glass by 0.6 to 1.2 V, depending on the layer, so only the mean of many is a prediction. A state's shares are as our DFT code divides it among the atoms, and another division would give other shares.", "caution": "Some of these results are doubtful; see the notes after them.", "zero_of_the_shifts": "The blank only adds HfO₂ to HfO₂, which should shift nothing, yet its vacuum step lies 0.26 ± 0.05 V from that of the stack with no layer, for an unknown cause. So the zero of these shifts is unsure by about that much, and those from the blank were mostly more negative than the measured ones.", "threshold_shift_of_all_cells_V": {"mean": -0.801, "standard_error": 0.067, "cells": 128, "mean_from_the_stack_with_no_layer": -0.536}, "r2SCAN": {"vacuum_step_hafnia_less_silica_eV": -0.483, "slab_gap_eV": 4.441, "highest_filled_state_shares": {"Si": 0.0, "O": 0.95, "Hf": 0.03, "Pr": 0.01, "Sr": 0.0}, "lowest_empty_state_shares": {"Si": 0.09, "O": 0.61, "Hf": 0.09, "Pr": 0.16, "Sr": 0.04}, "threshold_shift_V": -0.99, "largest_force_left_eV_per_angstrom": 0.611, "dopants": {"Pr": {"effective_coordination_number": 4.97, "oxygen_bond_angstrom": 2.384, "share_of_its_oxygens_on_Si": 0.7, "share_of_its_oxygens_on_Hf": 0.35}, "Sr": {"effective_coordination_number": 4.6, "oxygen_bond_angstrom": 2.508, "share_of_its_oxygens_on_Si": 0.7, "share_of_its_oxygens_on_Hf": 0.2}}, "Si_O_Si_bridges": 40, "oxygens_on_one_Si": 16, "O_O_bonds": 0}, "structure_from_the_learned_potentials": {"cell_angstrom": [10.5, 10.5, 29.0], "elements": "Si Si O O O O O Si O O Si O O O Si O O O Si O O Si Si O O O O Si O O O O Si O Si O Si O Si O O O O O Si O Si Si Si O O Si Si O O O O O O Si O O O O O Si O Si Si O Si O O O O Hf O Hf Hf Hf O O O O O O Hf Hf Hf O O O Hf Hf Hf O O O O O Hf O O O O Hf Hf O O Hf O Hf O O O Hf Hf O O O Hf Hf O O Hf O Hf Hf O Hf O Hf O O O O O O O O O O O O Pr Pr O O O O O O Pr Pr O Pr Sr O Sr O Pr O O", "tags": "0001110101000000110010010001101100011110110111111000000001011011000101102221221221121121121221121121222211112222121212121211112221221111111122221111111111111111111", "positions_angstrom": [[7.484, 8.54, 6.057], [7.099, 0.85, 6.046], [1.597, 6.34, 5.715], [4.551, 8.802, 14.311], [9.235, 0.798, 14.773], [5.046, 0.55, 12.317], [4.735, 9.194, 8.724], [9.142, 6.935, 15.338], [6.748, 2.186, 5.179], [7.145, 5.408, 12.144], [2.865, 2.581, 6.182], [6.34, 3.605, 7.29], [8.898, 7.745, 6.104], [1.711, 3.65, 5.745], [1.023, 4.974, 6.356], [5.766, 0.5, 6.945], [2.739, 7.588, 12.374], [6.707, 0.166, 15.591], [5.43, 6.338, 5.821], [4.28, 2.982, 5.542], [6.09, 3.025, 11.534], [6.027, 9.98, 8.196], [9.657, 0.68, 7.876], [8.593, 0.343, 11.441], [5.428, 6.012, 7.436], [2.886, 7.628, 7.672], [1.308, 4.886, 7.958], [3.265, 4.246, 11.642], [1.229, 6.609, 10.287], [9.919, 5.189, 6.164], [6.756, 0.08, 9.508], [0.554, 2.782, 13.946], [6.574, 5.019, 8.072], [10.076, 2.051, 8.67], [5.82, 3.424, 5.749], [1.652, 2.254, 9.947], [8.131, 9.938, 10.207], [1.819, 0.2, 14.064], [0.4, 3.811, 12.735], [6.456, 7.503, 5.391], [4.281, 1.702, 9.986], [10.269, 4.536, 9.762], [7.07, 8.876, 7.605], [8.513, 5.429, 15.761], [6.056, 4.665, 11.252], [6.341, 4.89, 9.659], [8.062, 0.977, 15.91], [1.726, 7.923, 11.192], [4.853, 1.913, 11.526], [3.097, 2.569, 7.781], [2.08, 8.963, 5.586], [1.762, 10.338, 6.416], [2.645, 7.499, 6.067], [8.332, 1.097, 7.066], [2.472, 10.2, 7.86], [7.482, 9.965, 5.245], [10.321, 6.966, 8.115], [2.634, 8.799, 10.11], [4.007, 6.961, 5.378], [0.565, 5.811, 9.063], [0.389, 8.669, 11.704], [2.395, 1.121, 5.661], [9.305, 10.065, 9.008], [3.275, 4.132, 9.999], [0.201, 0.15, 6.745], [9.241, 6.435, 6.994], [7.943, 5.784, 7.685], [0.162, 2.929, 9.894], [3.154, 8.936, 8.594], [0.056, 7.117, 14.6], [3.105, 2.64, 9.364], [5.884, 4.93, 5.093], [5.64, 4.234, 21.891], [5.642, 7.735, 21.884], [8.168, 0.741, 22.085], [0.192, 7.78, 19.796], [8.165, 7.739, 22.082], [4.384, 0.734, 23.468], [5.561, 0.893, 19.777], [9.633, 4.237, 23.48], [2.914, 7.731, 22.075], [6.853, 5.904, 20.276], [6.776, 4.244, 18.04], [0.393, 0.747, 21.886], [10.32, 2.746, 11.498], [4.088, 8.171, 18.598], [4.385, 4.232, 23.473], [0.235, 4.237, 19.682], [5.682, 7.598, 19.694], [5.674, 2.486, 23.848], [4.311, 5.963, 19.805], [0.389, 4.234, 21.897], [9.634, 7.738, 23.469], [8.093, 2.545, 18.374], [2.916, 2.462, 18.654], [3.234, 2.48, 23.902], [9.604, 9.448, 19.638], [9.552, 2.308, 19.793], [0.425, 9.489, 23.831], [9.368, 4.108, 18.102], [1.802, 9.485, 22.364], [0.392, 7.733, 21.886], [2.918, 0.737, 22.077], [3.235, 9.482, 23.889], [1.622, 9.51, 20.222], [0.131, 0.62, 19.815], [5.521, 4.328, 19.763], [7.632, 2.589, 16.092], [8.484, 5.992, 23.901], [9.637, 0.738, 23.471], [5.644, 0.744, 21.889], [1.798, 2.484, 22.376], [1.481, 5.945, 20.222], [5.673, 9.485, 23.835], [6.378, 9.524, 20.118], [7.05, 5.987, 22.373], [2.628, 9.467, 18.309], [8.165, 4.238, 22.094], [3.603, 2.067, 16.597], [3.235, 5.987, 23.899], [8.228, 5.903, 17.893], [7.052, 9.489, 22.372], [4.223, 4.136, 18.043], [9.732, 4.883, 12.913], [2.849, 6.023, 18.332], [6.927, 2.53, 20.213], [4.382, 7.732, 23.463], [1.797, 5.982, 22.376], [8.486, 9.488, 23.9], [5.398, 3.108, 16.693], [0.424, 5.989, 23.847], [7.05, 2.488, 22.378], [6.621, 7.131, 18.006], [4.338, 2.638, 20.08], [3.183, 6.405, 16.459], [4.576, 5.223, 11.798], [9.52, 6.194, 19.434], [8.982, 7.549, 16.836], [1.556, 2.53, 20.244], [3.807, 0.481, 18.952], [8.486, 2.487, 23.907], [5.673, 5.986, 23.84], [0.426, 2.484, 23.85], [2.914, 4.233, 22.091], [7.703, 3.953, 14.116], [4.167, 0.453, 14.639], [1.454, 7.688, 18.233], [6.172, 1.614, 17.984], [3.641, 2.775, 12.266], [1.688, 4.209, 18.272], [1.344, 0.888, 18.197], [7.77, 8.444, 10.747], [2.357, 7.78, 14.886], [10.458, 0.482, 12.649], [5.589, 3.74, 14.876], [9.044, 7.064, 12.186], [6.386, 8.333, 15.921], [8.902, 0.902, 17.355], [5.002, 8.585, 11.893], [8.036, 7.507, 14.249], [0.918, 1.259, 15.862], [1.803, 4.568, 12.255], [2.575, 9.727, 16.358]]}, "structure_after_r2SCAN": {"cell_angstrom": [10.5, 10.5, 29.0], "elements": "Si Si O O O O O Si O O Si O O O Si O O O Si O O Si Si O O O O Si O O O O Si O Si O Si O Si O O O O O Si O Si Si Si O O Si Si O O O O O O Si O O O O O Si O Si Si O Si O O O O Hf O Hf Hf Hf O O O O O O Hf Hf Hf O O O Hf Hf Hf O O O O O Hf O O O O Hf Hf O O Hf O Hf O O O Hf Hf O O O Hf Hf O O Hf O Hf Hf O Hf O Hf O O O O O O O O O O O O Pr Pr O O O O O O Pr Pr O Pr Sr O Sr O Pr O O", "tags": "0001110101000000110010010001101100011110110111111000000001011011000101102221221221121121121221121121222211112222121212121211112221221111111122221111111111111111111", "positions_angstrom": [[7.484, 8.54, 6.057], [7.099, 0.85, 6.046], [1.597, 6.34, 5.715], [4.835, 8.538, 13.873], [9.654, 0.47, 14.35], [5.294, 0.448, 12.045], [4.735, 9.194, 8.724], [9.681, 6.853, 15.496], [6.748, 2.186, 5.179], [7.366, 5.389, 12.127], [2.865, 2.581, 6.182], [6.34, 3.605, 7.29], [8.898, 7.745, 6.104], [1.711, 3.65, 5.745], [1.023, 4.974, 6.356], [5.766, 0.5, 6.945], [2.902, 7.377, 12.189], [7.07, -0.122, 15.157], [5.43, 6.338, 5.821], [4.28, 2.982, 5.542], [6.31, 2.973, 11.344], [6.027, 9.98, 8.196], [9.657, 0.68, 7.876], [8.731, 0.48, 11.328], [5.428, 6.012, 7.436], [2.886, 7.628, 7.672], [1.308, 4.886, 7.958], [3.492, 4.171, 11.649], [1.258, 6.552, 10.245], [9.919, 5.189, 6.164], [6.777, 0.054, 9.505], [0.407, 3.011, 13.975], [6.574, 5.019, 8.072], [10.076, 2.051, 8.67], [5.82, 3.424, 5.749], [1.698, 2.22, 9.91], [8.183, 9.984, 10.222], [2.108, 0.499, 13.745], [0.568, 3.914, 12.672], [6.456, 7.503, 5.391], [4.385, 1.684, 9.863], [10.244, 4.505, 9.703], [7.07, 8.876, 7.605], [8.869, 5.389, 15.641], [6.268, 4.624, 11.26], [6.412, 4.951, 9.66], [8.445, 0.63, 15.455], [1.809, 7.816, 11.142], [5.085, 1.857, 11.359], [3.097, 2.569, 7.781], [2.08, 8.963, 5.586], [1.762, 10.338, 6.416], [2.645, 7.499, 6.067], [8.332, 1.097, 7.066], [2.472, 10.2, 7.86], [7.482, 9.965, 5.245], [10.321, 6.966, 8.115], [2.627, 8.802, 10.093], [4.007, 6.961, 5.378], [0.538, 5.792, 9.052], [0.52, 8.603, 11.728], [2.395, 1.121, 5.661], [9.315, 10.034, 8.971], [3.361, 4.104, 10.009], [0.201, 0.15, 6.745], [9.241, 6.435, 6.994], [7.943, 5.784, 7.685], [0.212, 2.934, 9.862], [3.154, 8.936, 8.594], [0.478, 6.936, 14.545], [3.166, 2.625, 9.358], [5.884, 4.93, 5.093], [6.181, 3.881, 21.382], [6.183, 7.382, 21.375], [8.708, 0.388, 21.576], [0.69, 7.365, 19.173], [8.705, 7.386, 21.573], [4.924, 0.381, 22.959], [6.059, 0.531, 19.305], [10.174, 3.884, 22.971], [3.454, 7.378, 21.566], [7.405, 5.545, 19.713], [7.225, 3.882, 17.614], [0.934, 0.394, 21.378], [10.484, 2.8, 11.495], [4.852, 8.135, 17.948], [4.926, 3.88, 22.964], [0.744, 3.841, 19.232], [6.207, 7.35, 19.174], [6.214, 2.134, 23.339], [4.853, 5.712, 19.208], [0.93, 3.882, 21.388], [10.174, 7.385, 22.96], [8.577, 2.177, 17.938], [3.422, 2.063, 18.214], [3.775, 2.127, 23.394], [10.125, 9.054, 19.181], [10.066, 1.9, 19.303], [0.966, 9.136, 23.322], [9.829, 3.758, 17.688], [2.342, 9.132, 21.855], [0.932, 7.38, 21.377], [3.458, 0.385, 21.568], [3.775, 9.13, 23.38], [2.142, 9.128, 19.689], [0.643, 0.211, 19.341], [5.978, 3.987, 19.302], [8.087, 2.259, 15.656], [9.024, 5.64, 23.392], [10.178, 0.386, 22.962], [6.185, 0.392, 21.38], [2.338, 2.132, 21.868], [2.068, 5.527, 19.673], [6.214, 9.133, 23.326], [6.965, 9.21, 19.672], [7.59, 5.634, 21.864], [3.156, 9.139, 17.795], [8.706, 3.885, 21.585], [4.096, 1.734, 16.161], [3.776, 5.634, 23.39], [8.676, 5.526, 17.846], [7.593, 9.136, 21.863], [4.676, 3.748, 17.631], [10.007, 5.092, 12.651], [3.339, 5.51, 17.826], [7.434, 2.18, 19.731], [4.923, 7.379, 22.954], [2.338, 5.629, 21.867], [9.027, 9.135, 23.391], [5.892, 2.756, 16.256], [0.965, 5.636, 23.338], [7.59, 2.136, 21.87], [7.28, 6.954, 17.585], [4.854, 2.285, 19.64], [3.852, 5.994, 16.024], [4.786, 5.147, 11.814], [10.065, 5.668, 19.348], [9.999, 7.044, 17.12], [2.08, 2.172, 19.769], [4.278, 0.165, 18.531], [9.026, 2.134, 23.398], [6.214, 5.633, 23.331], [0.966, 2.131, 23.341], [3.455, 3.881, 21.582], [8.23, 3.929, 13.982], [4.383, 0.23, 14.276], [2.145, 7.303, 17.75], [6.678, 1.236, 17.53], [3.897, 2.68, 12.179], [2.118, 3.757, 17.702], [1.838, 0.531, 17.711], [7.845, 8.518, 10.851], [2.795, 7.381, 14.6], [10.793, 0.445, 12.31], [6.036, 3.514, 14.517], [9.14, 7.246, 12.444], [6.377, 8.065, 15.682], [9.371, 0.563, 16.865], [5.228, 8.456, 11.574], [8.553, 7.711, 14.633], [1.113, 1.3, 15.565], [2.071, 4.48, 12.343], [3.016, 9.38, 15.847]]}, "notes_on_the_results": {"known_limit": "Where our DFT code holds a lanthanide's 4f shell in the core, it uses pslibrary's PAW files with an added f projector. That projector was set by agreement with VASP, so a repeat in VASP isn't wholly independent. "}, "run_times": ["melt and quench of 2 cells with the learned potential PET-MAD, 64 runs (163 atoms): 2,326 to 5,967 s each on 4 vCPUs (AMD EPYC, Intel Xeon).", "r²SCAN relaxation in our DFT code, 128 runs (163 atoms): 181 to 1,067 s each on 16 vCPUs (AMD EPYC, Intel Xeon).", "HSE06 single point in our DFT code, 4 runs (163 atoms): 485 to 1,467 s each on 16 vCPUs (AMD EPYC, Intel Xeon)."]}